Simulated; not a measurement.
{"reaction": "HfCp2Me2 → HfCpMe2 + Cp", "what": "Loss of Cp from bis(cyclopentadienyl)dimethylhafnium as a radical, in the gas", "ligands": {"Cp": "cyclopentadienyl", "Me": "methyl"}, "about": "Each species is calculated as one uncharged molecule in vacuum, in its lowest form found, whatever its form in a real solid, liquid or vapour. Molecules are chosen to fill series, and some have never been made.", "series": ["Loss of Cp from MCp2Me2 as a radical, in the gas"], "method": {"program": "The DFT code, in Gaussian basis sets, with all electrons and scalar relativity (X2C).", "structures": "Shapes, conformers and spins were searched with the learned potential OrbMol-v2. The lowest few of each spin were then relaxed in PBE0-D3(BJ), which also gave the harmonic vibrations. That used x2c-TZVPPall on C and H, and the energies' basis on other atoms.", "energies": "Single points on those structures, each with a search for lower electronic states, in x2c-TZVPPall (quadruple zeta from K on) with added diffuse functions, and with no counterpoise correction. Open shells are unrestricted, and so is a singlet where that lowers it. Each species has the spin that is lowest in ωB97M-V, which is the main method. ωB97M(2) is a double hybrid. Its second-order term can fail badly for a partly filled d shell, above all in the first row.", "CCSD(T)": "On restricted Hartree–Fock orbitals, in x2c-TZVPPall, plus MP2's change on going to x2c-QZVPPall with added diffuse functions. Hf to Hg instead have cc-pwCVTZ-PP and cc-pwCVQZ-PP, with core potentials. The valence is correlated, with any shells just under it, and the rest is frozen. It isn't extrapolated to a complete basis.", "thermal_terms": "An ideal gas at 1 bar, of rigid rotors with PBE0-D3(BJ)'s unscaled harmonic vibrations. The entropy of modes under about 100 cm⁻¹ is damped by Grimme's formula. Only one conformer counts, so entropies and free energies of floppy molecules are rough. All the methods share these terms, and the spin–orbit shift.", "charges_and_bond_orders": "Intrinsic charges and spin populations come from the DFT code's own form of intrinsic atomic orbitals, and bond orders are Wiberg–Mayer indices in similar orbitals.", "spin_orbit_coupling": "Its shift is that of self-consistent two-component PBE0, in a triple-zeta basis with spin–orbit core potentials on heavy atoms. A light degenerate radical has its first-order lowering instead, and a free F, Cl or Br atom has its hydride's shift plus that lowering (an atom's from the DFT code's built-in PBE atom)."}, "check_against_measurements": "This reaction counts as unchecked, as the check had too few cases like it. On 30 measured transition metals' bond enthalpies (nearly all to F, Cl or methyl, and none of them to Zr or Hf), ωB97M-V is off by a mean of 18 kJ/mol (4.8%), and passes the marks that were set beforehand.", "check_of_the_search": "Of 139 random reactions that were searched again, with 2.5 times the effort and other random starts, 0 of 263 species and 2 of 32 saddles came out over 4 kJ/mol lower. The largest fall in a barrier was 41 kJ/mol (13%). The reaction enthalpies moved by a mean of 0.1 kJ/mol (0.04%). That leaves out 1 whose repeat hadn't ended.", "products_less_reactants": {"enthalpy_at_298_K_kJ_per_mol": {"ωB97M-V": 441.5, "PBE0-D3(BJ)": 424.2, "r²SCAN-D4": 413.4, "ωB97M(2)": 459.8, "CCSD(T)": 447.4}, "agreement": "The 5 values agree on its sign. They span 46 kJ/mol, or 11% of ωB97M-V's.", "its_parts_kJ_per_mol": {"ωB97M-V electronic energy": 462.8, "spin–orbit shift": -1.1, "PBE0-D3(BJ) zero-point energy": -27.7, "heating to 298 K": 7.6}, "PBE0-D3(BJ)_entropy_at_298_K_J_per_mol_K": 244, "ωB97M-V_Gibbs_energy_at_1_bar_kJ_per_mol": {"298 K": 369, "500 K": 322, "700 K": 277}, "D3(BJ)_dispersion's_part_of_PBE0's_value_kJ_per_mol": 28.0}, "the_broken_bond_in_PBE0-D3(BJ)": {"ligand": "Cp", "binds": "by 5 of its 5 possible donor atoms", "distances_Å": {"Hf–C": [2.488, 2.497, 2.52, 2.522, 2.531]}, "sum_of_those_bonds'_orders": 1.21, "ligand's_intrinsic_charge_e": -0.27, "ligand's_Bader_charge_e": -0.52, "electronic_energy_to_part_the_unrelaxed_fragments_kJ_per_mol": 501, "their_relaxation_afterwards_kJ_per_mol": {"the rest": -39, "the ligand": -16}}, "ceilings_on_the_rate": {"method": "A rough ceiling, as no path was searched: the equilibrium constant, times the rate at which the two products would rejoin if every collision of hard spheres 5 Å across did so, and at most kT/h. A barrier to rejoining, a change of spin or the need to line up makes the real rate lower, perhaps by powers of ten. It's the forward rate alone, in the high-pressure limit, so a small molecule at a reactor's pressure can be far slower, and a surface far faster. The rates aren't checked against measurements, and an error of 10 kJ/mol changes one 8-fold at 300 °C. The methods share their entropies, whose error can be tenfold too, and isn't in the spread.", "200 °C": {"log10_of_the_rate_per_s": {"PBE0-D3(BJ)": -24.6, "r²SCAN-D4": -23.4, "ωB97M(2)": -28.5, "CCSD(T)": -27.2}, "spread_across_methods_in_powers_of_ten": 5.1, "in_ωB97M-V": {"set_by": "the products' parting", "ΔH_kJ_per_mol": 442, "log10_of_the_prefactor_of_exp(−ΔH/RT)_per_s": 22.3}}, "300 °C": {"log10_of_the_rate_per_s": {"PBE0-D3(BJ)": -16.6, "r²SCAN-D4": -15.6, "ωB97M(2)": -19.8, "CCSD(T)": -18.7}, "spread_across_methods_in_powers_of_ten": 4.2, "in_ωB97M-V": {"set_by": "the products' parting", "ΔH_kJ_per_mol": 442, "log10_of_the_prefactor_of_exp(−ΔH/RT)_per_s": 22.1}}, "400 °C": {"log10_of_the_rate_per_s": {"PBE0-D3(BJ)": -10.9, "r²SCAN-D4": -10.1, "ωB97M(2)": -13.7, "CCSD(T)": -12.8}, "spread_across_methods_in_powers_of_ten": 3.6, "in_ωB97M-V": {"set_by": "the products' parting", "ΔH_kJ_per_mol": 441, "log10_of_the_prefactor_of_exp(−ΔH/RT)_per_s": 22.0}}}, "species": [{"species": "HfCp2Me2", "name": "bis(cyclopentadienyl)dimethylhafnium", "formula": "C12H16Hf", "spin": "singlet", "starts_relaxed": {"by the learned potential": 32, "by DFT, until clearly higher": 1}, "in_PBE0-D3(BJ)": {"bonds_to_the_centre": [{"ligand": "Cp", "count": 2, "binds": "by 5 of its 5 possible donor atoms", "distances_Å": {"Hf–C": [2.488, 2.497, 2.52, 2.522, 2.531]}, "sum_of_those_bonds'_orders": 1.21, "ligand's_intrinsic_charge_e": -0.27}, {"ligand": "Me", "count": 2, "distances_Å": {"Hf–C": 2.247}, "bond_order": 0.82, "relaxed_force_constant_N_per_m": 174, "ligand's_intrinsic_charge_e": -0.39}], "angles_degrees": {"C–Hf–C": [98], "C–Hf–Cp": [105], "Cp–Hf–Cp": [133]}, "centre's_charge_e": {"intrinsic": 1.31, "Bader": 2.19}, "dipole_moment_D": 1.89, "highest_filled_level_eV": -6.86, "orbital_gap_eV": 6.06, "zero_point_energy_kJ_per_mol": 627.8, "entropy_at_298_K_J_per_mol_K": 491, "strongest_harmonic_infrared_bands_[cm⁻¹,km/mol]": [[819, 164], [828, 183], [1044, 48], [1176, 47], [3097, 55]], "atoms_Å": "Hf 0.000 0.000 0.000; C -0.394 2.349 -0.750; C 0.907 2.344 -0.211; C 0.804 2.094 1.172; C -0.558 1.952 1.493; C -1.303 2.098 0.305; H -0.653 2.520 -1.783; H 1.824 2.482 -0.762; H 1.630 1.996 1.859; H -0.960 1.740 2.471; H -2.377 2.049 0.221; C 0.063 -1.572 -1.969; C -0.755 -0.478 -2.322; C -1.916 -0.526 -1.514; C -1.803 -1.637 -0.658; C -0.580 -2.280 -0.937; H 1.025 -1.807 -2.395; H -0.541 0.251 -3.087; H -2.742 0.167 -1.551; H -2.515 -1.934 0.096; H -0.190 -3.145 -0.424; C -0.343 -0.993 1.986; H 0.316 -0.561 2.747; H -1.367 -0.899 2.365; H -0.125 -2.064 1.929; C 2.192 -0.460 -0.184; H 2.648 -0.112 -1.117; H 2.755 0.000 0.634; H 2.360 -1.541 -0.134"}}, {"species": "HfCpMe2", "name": "(cyclopentadienyl)dimethylhafnium", "formula": "C7H11Hf", "spin": "doublet", "⟨S²⟩_in_ωB97M-V": 0.752, "starts_relaxed": {"by the learned potential": 24, "by DFT, until clearly higher": 2}, "in_PBE0-D3(BJ)": {"bonds_to_the_centre": [{"ligand": "Cp", "count": 1, "binds": "by 5 of its 5 possible donor atoms", "distances_Å": {"Hf–C": [2.437, 2.458, 2.466, 2.549, 2.552]}, "sum_of_those_bonds'_orders": 1.29, "ligand's_intrinsic_charge_e": -0.35}, {"ligand": "Me", "count": 2, "distances_Å": {"Hf–C": 2.215}, "bond_order": 0.83, "relaxed_force_constant_N_per_m": 183, "ligand's_intrinsic_charge_e": -0.42}], "angles_degrees": {"C–Hf–C": [115], "C–Hf–Cp": [116, 130]}, "centre's_charge_e": {"intrinsic": 1.21, "Bader": 1.86}, "centre's_intrinsic_spin_population": 0.96, "dipole_moment_D": 1.23, "highest_filled_level_eV": -4.51, "orbital_gap_eV": 3.18, "zero_point_energy_kJ_per_mol": 394.8, "entropy_at_298_K_J_per_mol_K": 449, "strongest_harmonic_infrared_bands_[cm⁻¹,km/mol]": [[487, 50], [524, 37], [800, 54], [818, 64], [1160, 96]], "atoms_Å": "Hf 0.000 0.000 0.000; C -2.235 0.738 -0.738; C -1.585 1.955 -0.424; C -1.310 1.969 0.949; C -1.784 0.759 1.511; C -2.391 0.013 0.469; H -2.602 0.447 -1.710; H -1.306 2.721 -1.132; H -0.785 2.747 1.481; H -1.752 0.488 2.555; H -2.858 -0.955 0.572; C 1.801 1.254 -0.302; H 2.674 0.605 -0.455; H 2.026 1.905 0.550; H 1.721 1.901 -1.183; C 0.385 -2.186 -0.026; H 0.113 -2.672 0.920; H -0.182 -2.694 -0.817; H 1.445 -2.408 -0.204"}}, {"species": "Cp", "name": "cyclopentadienyl radical", "formula": "C5H5", "smiles": "[CH]1C=CC=C1", "spin": "doublet", "⟨S²⟩_in_ωB97M-V": 0.767}], "run_times": ["search over shapes, conformers and spins, with the learned potential OrbMol-v2, 3 runs (10 to 29 atoms): 20 to 237 s each on 4 vCPUs (AMD EPYC).", "PBE0-D3(BJ) relaxations and vibrations, in the DFT code (29 atoms): 218 s on 16 vCPUs (AMD EPYC).", "single points in four functionals, with PBE0's charges and bond orders, in the DFT code (29 atoms): 126 s on 16 vCPUs (AMD EPYC).", "PBE0-D3(BJ) relaxations and vibrations, in the DFT code (19 atoms): 636 s on 8 vCPUs (AMD EPYC).", "single points in four functionals, with PBE0's charges and bond orders, in the DFT code (19 atoms): 320 s on 8 vCPUs (AMD EPYC).", "PBE0-D3(BJ) relaxations and vibrations, in the DFT code (10 atoms): 28 s on 4 vCPUs (AMD EPYC).", "single points in four functionals, with PBE0's charges and bond orders, in the DFT code (10 atoms): 54 s on 4 vCPUs (AMD EPYC).", "PBE0 single points without and with spin–orbit coupling, in the DFT code (29 atoms): 22 s on 16 vCPUs (AMD EPYC).", "CCSD(T) in a triple-zeta basis, and MP2 in a quadruple-zeta one, in the DFT code (29 atoms): 75 s on one H100.", "PBE0 single points without and with spin–orbit coupling, in the DFT code (19 atoms): 72 s on 8 vCPUs (AMD EPYC).", "CCSD(T) in a triple-zeta basis, and MP2 in a quadruple-zeta one, in the DFT code (19 atoms): 47 s on one H200.", "PBE0 single points without and with spin–orbit coupling, in the DFT code (10 atoms): 14 s on 4 vCPUs (AMD EPYC).", "CCSD(T) in a triple-zeta basis, and MP2 in a quadruple-zeta one, in the DFT code (10 atoms): 66 s on 8 vCPUs (AMD EPYC).", "PBE0-D3(BJ) single points of the two unrelaxed fragments, in the DFT code (19 atoms): 15 s on 8 vCPUs (AMD EPYC)."]}